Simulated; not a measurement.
{"formula": "PdTe0.75Bi0.25", "space_group": "P6_3/mmc", "property": "random alloy", "of": {"alloy": "PdTe1-xBix", "x": 0.25}, "method": {"name": "r²SCAN on a special quasirandom cell of 64 atoms, at 0 K and without the entropy of mixing", "program": "The DFT code, and icet 4.0 for the arrangement", "known_error": "We have no test on such alloys, and in our tests on eight alloys of two metals, the mixing energy missed the measured or fitted one by 17 meV per atom on average, and by 48 in Cu–Au."}, "notes": ["Neither end member was found to have moments, and the cell was calculated without spin.", "The distances are means over each shared site's 6 nearest atoms.", "The formation energy is relative to fcc Pd (ferromagnetic in r²SCAN, unlike the real metal; the moments lower that metal by about 10 meV per Pd atom), rhombohedral Bi and trigonal Te."], "values": {"mixing_energy_meV_per_atom": -12.9, "interaction_parameter_eV_per_shared_site": -0.137, "formation_energy_eV_per_atom": -0.351, "density_g_per_cm3": 9.62, "volume_Å3_per_atom": 21.96, "volume_above_vegards_law_percent": 0.0, "mean_nearest_neighbour_distances_Å": {"Pd–Te": 2.81, "Pd–Bi": 2.86}}, "structure": {"cell": {"a": 4.212, "c": 5.718}, "sites": [["Pd", "2a", 0, 0, 0], [{"Te": 0.75, "Bi": 0.25}, "2c", "1/3", "2/3", 0.25]], "relaxed_in": "r²SCAN", "starting_structure": "one between the relaxed PdTe and PdBi, both begun in the structure of PdTe, which is a measured one from the Crystallography Open Database"}, "ground_state": {"method": "r²SCAN", "program": "dft", "energy_above_hull_meV_per_atom": 29}, "notes_on_the_results": {"notes": ["Among measured and predicted phases the hull is of Pd3Te2 (R32) and BiPdTe (P2_13), and lies 42 meV per atom below the end members in this structure, from which the mixing energy is taken.", "The mixing energy takes the end members on the cell's own k-points, and would be −12.9 meV per atom with them on their usual meshes. In our tests on small cells of metals, the k-points left errors of up to 4 meV per atom in the mixing energy.", "The structure is the supercell's average, in PdTe's symmetry, and the atoms lie up to 0.14 Å from its sites. A learned potential took the relaxation's first steps, and DFT finished it."]}, "run_times": {"this_property": ["r²SCAN single point, 4 runs (4 atoms): from 3 s (486 k-points, light settings) to 6 s (486 k-points, spin-polarised, light settings) on 4 vCPUs, summing to 18 s.", "r²SCAN relaxation, 2 runs (4 atoms, 4 steps): 4 s (567 k-points) and 21 s (3,072 k-points) on 4 vCPUs.", "r²SCAN single point with band energies (4 atoms, 700 k-points, bands at 218 k-points): 25 s on 4 vCPUs (Intel Xeon Platinum 8259CL).", "r²SCAN single point with density of states (4 atoms, 1,960 k-points): 7 s on 4 vCPUs (AMD EPYC 9R45).", "r²SCAN+SOC single point with density of states (4 atoms, 1,960 k-points): 9 s on 16 vCPUs (AMD EPYC).", "The learned potential PET-MAD, first guess at the structure, which DFT may not use (4 atoms): 11 s on 4 vCPUs (Intel Xeon).", "r²SCAN single point, 4 runs (4 atoms): from 8 s (108 k-points, spin-polarised) to 12 s (384 k-points, spin-polarised, light settings) on 4 vCPUs (Intel Xeon), summing to 39 s.", "r²SCAN single point, 3 runs: from 28 s (4 atoms, 1,280 k-points) to 8.0 min (64 atoms, 80 k-points) on 16 vCPUs (Intel Xeon), summing to 8.9 min.", "r²SCAN relaxation (4 atoms, 567 k-points, 5 steps): 14 s on 4 vCPUs (Intel Xeon).", "r²SCAN relaxation, 2 runs: 12 s (4 atoms, 3,072 k-points, 4 steps) and 8.1 min (64 atoms, 36 k-points, 5 steps) on 16 vCPUs (Intel Xeon).", "r²SCAN single point with band energies (4 atoms, 567 k-points, bands at 218 k-points): 12 s on 4 vCPUs (Intel Xeon).", "The learned potential PET-MAD, relaxations of the shaken end members, with the choice of their supercell (64 atoms): 31 s on 4 vCPUs (Intel Xeon).", "icet and the learned potential PET-MAD, search for a special quasirandom structure, and its relaxation to start DFT from (64 atoms): 36 s on 4 vCPUs (Intel Xeon).", "Together these used 4.9 vCPU-hours.", "Of these, the runs added for a random alloy's supercell (methods run: r²SCAN, a learned potential) used 4.8 vCPU-hours.", "A calculation may also rest on runs that weren't added for it.", "Its runs, timed or not, include those on its pure end members."]}}